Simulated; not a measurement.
{"formula": "LiTa3O8", "space_group": "P2_1/c", "property": "spin–orbit splittings at the band edges", "method": {"name": "r²SCAN with spin–orbit coupling", "program": "dft", "known_error": "In our tests on 11 semiconductors with no atom heavier than tellurium, r²SCAN's split-off energies were typically 5% under the measured ones (in Carrier and Wei, arXiv:cond-mat/0403409), while its gaps are usually too narrow, and its spin splittings have had only one test against measurement (Sakano et al., arXiv:1205.3005)."}, "notes": ["The bands, and so the gap, were made self-consistent with spin–orbit coupling, with no atom moved.", "The crystal has an inversion, which with time reversal keeps every level twofold, so no band's spins are split.", "Coordinates of k are in the reciprocal axes of the conventional cell.", "The remaining notes are on the crystal's structure and ground state.", "In a wide-gap oxide of Ti, V, Nb, Ta, Mo or W, the gap in r²SCAN is typically 0 to 15% below the measured edge of absorption, by our tests."], "structure": {"cell": {"a": 7.463, "b": 5.045, "c": 15.269, "beta": 107.26}, "sites": [["Li", "4e", 0.237, 0.2438, 0.0786], ["Ta", "4e", 0.0105, 0.7405, 0.1627], ["Ta", "4e", 0.2517, 0.7431, 0.4225], ["Ta", "4e", 0.498, 0.7387, 0.1666], ["O", "4e", 0.0005, 0.0634, 0.0983], ["O", "4e", 0.0854, 0.5882, 0.7844], ["O", "4e", 0.1477, 0.0652, 0.4513], ["O", "4e", 0.2345, 0.6003, 0.1545], ["O", "4e", 0.2769, 0.085, 0.8455], ["O", "4e", 0.3544, 0.6059, 0.5392], ["O", "4e", 0.4182, 0.0669, 0.2182], ["O", "4e", 0.4605, 0.5785, 0.8985]], "relaxed_in": "r²SCAN", "starting_structure": "a calculated one from the Materials Cloud three-dimensional crystals database, as copied in the data set Massive Atomic Diversity"}, "values": {"r²SCAN_gap_without_the_coupling_eV": 4.17, "r²SCAN_gap_with_the_coupling_eV": 4.13, "valence_top_at": "zone-boundary point k = (0.5, 0, 0)", "conduction_bottom_at": "near k = (0, 0.33, 0)", "valence_spin_splitting_meV": 0, "valence_spin_splitting_coefficient_α_eV_Å": 0, "conduction_spin_splitting_meV": 0, "conduction_spin_splitting_coefficient_α_eV_Å": 0}, "ground_state": {"method": "r²SCAN", "program": "dft", "energy_above_hull_meV_per_atom": 0, "magnetic_order": "none"}, "notes_on_the_results": {"notes": ["Without the coupling, neither edge is a threefold level that lies clear of the other bands, so no split-off energy is given."]}, "run_times": {"this_property": ["r²SCAN+SOC single point with band energies (48 atoms, 18 k-points, with a search for the band edges over many further k-points): 54 s on 16 vCPUs (AMD EPYC)."]}}